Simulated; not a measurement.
{"step": "Rh(CH2CCH2)* → Rh* + CH2CCH2*", "face": "MnP-type RhSi(011)", "about": "Part of a network of reactions for the thermal atomic layer deposition of RhSi on itself. The slab was cut from the crystal at rev-vdW-DF2's lattice (a = 5.570, b = 3.107, c = 6.393 Å), and is 7.0 Å thick, with its lowest 50% of atoms held and Si outermost. In rev-vdW-DF2 it had the lowest surface energy of 38 endings of 9 low-index faces that aren't polar, each in its smallest cell, at chemical potentials midway between those of the film's equilibria with its two neighbouring solids. In rev-vdW-DF2's tests of this slab with Cl, CO and an adatom, a finer k-mesh than the energies' moved an energy of adsorption by up to 0.02 eV (1.2%), and more held layers by 0.05 eV (3.8%), where the percentages are of those energies' mean size. The film is taken to be this form of the crystal, though it may grow in another, or be amorphous.", "method": "Plane-wave PAW DFT in our DFT code. rev-vdW-DF2 made the structures and vibrations, from starts that learned potentials proposed, and r²SCAN+rVV10, optB88-vdW and RPBE are single points on those structures. optB88-vdW is close kin to rev-vdW-DF2, so their agreement shows little, and RPBE has no dispersion, so it binds large fragments too weakly. A star marks what is adsorbed. Each fragment is alone in its cell on a clean face, where a film that grows is crowded and rough. Energies are electronic, with no zero-point energy unless they say so. The slab is Rh48Si48, with its lowest 48 atoms held, in a cell of 1.58 nm² by 25 Å, with a dipole correction. Its k-mesh is 2×2 shifted for structures and 2×2 shifted for energies, which are extrapolated from a Gaussian smearing of 0.2 eV. Each energy had a search for lower electronic states. rev-vdW-DF2's also tested for a magnet, and the other methods have spin only where it found one. Wavenumbers are with the slab held still, so by the reduced mass the stretch of a bond to one of its atoms is too low, by up to about half where that atom is much the lighter. Reactants and products are each at their lowest found, and apart, from runs that aren't among those timed here. Atoms count as bonded within 1.22 times the sum of their covalent radii plus 0.1 Å, and hollows of different stacking aren't told apart.", "search": "The learned potential PET-MAD began 32 scans, and refined the lowest, which it also tried at 24 other places. Another learned potential climbed from 32 copies of the lowest tops. DFT tried 3 of the lowest paths, and a lower one may exist. Moves between sites and conformers are taken to be faster than the step. One calculator jumped between all these structures, which is the likely cause of any warning on its trajectory's energy.", "known_errors": ["Against 15 barriers of small molecules on Ru, Rh, Ir and NiAl, derived from measurements (three are those of functionals that match molecular beams, one of them RPBE), the mean absolute error was 0.41 eV (46% of the mean size) in rev-vdW-DF2, 0.50 (55%) in r²SCAN+rVV10, 0.35 (39%) in optB88-vdW and 0.16 (18%) in RPBE. On average rev-vdW-DF2 put the 7 from the gas 0.56 eV (77%) too low, the 5 splittings on the surface 0.29 eV (31%) too low and the 3 recombinations 0.28 eV (22%) too high. In rev-vdW-DF2, 29 differences between them of over 0.2 eV (0.87 on average) were 58% off, and 86% had the right sign. So rev-vdW-DF2 missed our pass mark (0.2 eV and 25%, with differences under 50% off and 85% right in sign). RPBE met it. Trends between faces are barely tested. No measured case had a halogen, a precursor or a large ligand, or was on Mo or a silicide.", "In all 26 whole reactions that were checked against tabulated enthalpies (of metal halides, carbonyls and RuO₄), all four methods put the way from the gaseous precursor to the film too far uphill, by a mean 1.6 to 1.9 eV a molecule (47% to 57% of the mean size). Their spread doesn't show this error, and how it's shared among the steps is unknown.", "A random 162 steps were searched again on PET-MAD alone, about three times as hard and from another seed. In rev-vdW-DF2 its top was over 0.1 eV lower (about 14% of a typical barrier) in 24, and that much higher in 11. Only 10 of the lower ones were converged saddles that lead to the products, and those were at most 0.5 eV lower.", "As a test of the program alone, VASP made r²SCAN+rVV10 single points on the same structures for 1099 steps of smaller fragments without spin. Its barriers differed from our DFT code's by a mean 0.004 eV (0.6% of their mean size), and by at most 0.03."], "outcome": "The top is a saddle that was converged on DFT's forces, with a negative curvature along its mode. DFT relaxations from its two sides gave the structures before and after it. Those could stop at 0.05 eV/Å, so either may be a shelf and no true minimum.", "top_above_the_reactants_eV": {"rev-vdW-DF2": 1.2, "r²SCAN+rVV10": 1.28, "optB88-vdW": 1.16, "RPBE": 1.16, "range": "0.12 eV, 10% of their mean size (0.12 eV without RPBE)"}, "reaction_energy_eV": {"rev-vdW-DF2": 0.52, "r²SCAN+rVV10": 0.58, "optB88-vdW": 0.48, "RPBE": 0.48, "range": "0.10 eV, 19% of their mean size (0.10 eV without RPBE)", "signs": "agree"}, "rates": {"about": "By transition-state theory, at kT/h over the highest in free energy of the top and the two sides, with no tunnelling, diffusion or count of equivalent paths. Where two fragments meet, a constant is per site, and is to be multiplied by both coverages. The adsorbate's atoms vibrate harmonically on a rigid slab, with imaginary modes and those under 50 cm⁻¹ raised to that, which understates the entropy of what is loosely bound.", "°C": [200, 300, 400], "forward": {"rev-vdW-DF2_zero_point_change_to_the_top_eV": -0.02, "rev-vdW-DF2_prefactor_over_the_top_at_300_°C_per_s": "2.0e+13", "log10_rate_constant_per_s": {"rev-vdW-DF2": [0.6, 2.9, 4.5], "r²SCAN+rVV10": [-0.2, 2.2, 3.9], "optB88-vdW": [1.1, 3.3, 4.8], "RPBE": [1.1, 3.3, 4.8], "range": [1.3, 1.1, 0.9], "range_without_RPBE": [1.3, 1.1, 0.9]}}, "backward": {"rev-vdW-DF2_zero_point_change_to_the_top_eV": -0.04, "rev-vdW-DF2_prefactor_over_the_top_at_300_°C_per_s": "1.3e+13", "log10_rate_constant_per_s": {"rev-vdW-DF2": [6.2, 7.4, 8.3], "r²SCAN+rVV10": [6.0, 7.3, 8.2], "optB88-vdW": [6.3, 7.5, 8.4], "RPBE": [6.2, 7.5, 8.3], "range": [0.3, 0.2, 0.2], "range_without_RPBE": [0.3, 0.2, 0.2]}}}, "in_rev-vdW-DF2": {"apart": {"Rh(CH2CCH2)*": "Rh to 4 Rh and 2 Si; C to 1 Si; C to 1 Rh and 1 Si", "Rh*": "Rh to 4 Rh and 2 Si", "CH2CCH2*": "C to 1 Rh; C to 1 Rh and 1 Si; C to 1 Si"}, "along_the_path": {"before": {"eV_against_the_top_on_the_structures_mesh": -0.2, "parting_Rh1–C2_Å": 2.17, "bonded": "Rh to 3 Rh and 2 Si; C to 1 Rh and 1 Si; C to 1 Rh"}, "top": {"eV_against_the_top_on_the_structures_mesh": 0.0, "parting_Rh1–C2_Å": 2.93, "bonded": "Rh to 4 Rh and 2 Si; C to 1 Si; C to 1 Rh"}, "after": {"eV_against_the_top_on_the_structures_mesh": -0.14, "parting_Rh1–C2_Å": 4.51, "bonded": "Rh to 4 Rh and 2 Si; C to 1 Si; C to 1 Rh"}}, "at_the_top": {"bonds_to_the_slab_Å": {"Rh1–Si(s)": [2.2, 2.4], "Rh1–Rh(s)": [2.67, 2.87, 2.94, 2.97], "C5–Si(s)": [1.88], "C6–Rh(s)": [2.24]}, "own_bonds_Å": {"C2–H3": 1.1, "C2–H4": 1.09, "C2–C5": 1.38, "C5–C6": 1.47, "C6–H7": 1.1, "C6–H8": 1.1}, "bader_charge_e": -1.38, "bader_charges_e": {"Rh1": -0.58, "C2": -0.11, "H3": 0.02, "H4": 0.04, "C5": -0.66, "C6": -0.14, "H7": 0.03, "H8": 0.01}, "work_function_eV": {"clean": 4.84, "with_it": 4.62}, "d_band_centre_of_the_bonded_atoms_when_clean_eV": -2.07, "largest_move_of_a_slab_atom_Å": 0.25, "wavenumbers_cm-1": "83i 98 116 137 198 218 241 363 436 545 661 720 780 929 961 989 1156 1339 1418 1464 2942 2998 3004 3100", "structure_Å": "Rh1 0.00 0.00 0.93; C2 -2.35 -0.85 2.47; H3 -1.98 -0.10 3.19; H4 -1.92 -1.85 2.54; C5 -3.48 -0.62 1.73; C6 -4.13 0.68 1.52; H7 -5.23 0.65 1.60; H8 -3.73 1.54 2.08; Si(s) 0.28 0.01 -1.46; Rh(s) 0.40 2.38 -0.81; Rh(s) 0.93 -2.22 -0.76; Rh(s) -1.74 -1.24 -0.66; Rh(s) 2.49 0.39 -0.45; Si(s) -1.58 1.29 0.10; Si(s) -3.98 -1.57 0.19; Rh(s) -3.78 0.83 -0.68"}}, "run_times": ["a search for a fragment's poses with the learned potential PET-MAD (104 atoms): 776 s on 16 vCPUs (AMD EPYC).", "a search for a step's saddles with the learned potential PET-MAD (104 atoms): 736 s on 16 vCPUs (AMD EPYC).", "rev-vdW-DF2 search for a saddle and its ends in our DFT code, with the learned potential PET-MAD choosing the steps, 2 runs (104 atoms): 624 to 745 s each on 16 vCPUs (AMD EPYC).", "rev-vdW-DF2 relaxation of a slab in our DFT code (96 atoms): 34 s on 16 vCPUs (AMD EPYC).", "rev-vdW-DF2 single point on a slab in our DFT code, with a search for lower electronic states, 3 runs (96 to 104 atoms): 30 to 349 s each on 16 vCPUs (AMD EPYC).", "r²SCAN+rVV10 single point on a slab in our DFT code, with a search for lower electronic states, 2 runs (96 to 104 atoms): 138 to 273 s each on 16 vCPUs (AMD EPYC).", "optB88-vdW single point on a slab in our DFT code, with a search for lower electronic states, 2 runs (96 to 104 atoms): 26 to 39 s each on 16 vCPUs (AMD EPYC).", "RPBE single point on a slab in our DFT code, with a search for lower electronic states, 2 runs (96 to 104 atoms): 19 to 43 s each on 16 vCPUs (AMD EPYC).", "searches for saddles and their ends with a learned potential, and not DFT (104 atoms): 26 s on one shared H100.", "rev-vdW-DF2 force constants of an adsorbate by finite differences in our DFT code, 2 runs (104 atoms): 579 to 793 s each on 16 vCPUs (AMD EPYC)."]}